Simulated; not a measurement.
{"formula": "Cs2RbMgF5", "space_group": "Immm", "property": "spin–orbit splittings at the band edges", "method": {"name": "r²SCAN with spin–orbit coupling", "program": "dft", "known_error": "In our tests on 11 semiconductors with no atom heavier than tellurium, r²SCAN's split-off energies were typically 5% under the measured ones (in Carrier and Wei, arXiv:cond-mat/0403409), while its gaps are usually too narrow, and its spin splittings have had only one test against measurement (Sakano et al., arXiv:1205.3005)."}, "notes": ["The bands, and so the gap, were made self-consistent with spin–orbit coupling, with no atom moved.", "The crystal has an inversion, which with time reversal keeps every level twofold, so no band's spins are split.", "The remaining notes are on the crystal's structure and ground state.", "The gap of a halide in r²SCAN is typically 25 to 35% too narrow, by our tests."], "values": {"r²SCAN_gap_without_the_coupling_eV": 6.48, "r²SCAN_gap_with_the_coupling_eV": 6.48, "valence_top_at": "Γ", "conduction_bottom_at": "Γ", "valence_spin_splitting_meV": 0, "valence_spin_splitting_coefficient_α_eV_Å": 0, "conduction_spin_splitting_meV": 0, "conduction_spin_splitting_coefficient_α_eV_Å": 0}, "structure": {"cell": {"a": 4.072, "b": 6.352, "c": 13.598}, "sites": [["Cs", "4i", 0, 0, 0.2832], ["Rb", "2b", 0, 0.5, 0.5], ["Mg", "2d", 0.5, 0, 0.5], ["F", "2c", 0.5, 0.5, 0], ["F", "8l", 0, 0.2751, 0.1048]], "relaxed_in": "r²SCAN", "starting_structure": "a calculated one from the Alexandria database"}, "ground_state": {"method": "r²SCAN", "program": "dft", "energy_above_hull_meV_per_atom": 35, "magnetic_order": "none"}, "notes_on_the_results": {"notes": ["Without the coupling, neither edge is a threefold level that lies clear of the other bands, so no split-off energy is given."]}, "run_times": {"this_property": ["r²SCAN+SOC single point with band energies (9 atoms, 48 k-points, with a search for the band edges over many further k-points): 10 s on 16 vCPUs (Intel Xeon)."]}}